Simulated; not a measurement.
{"material": "amorphous SiO₂/largely crystalline HfO₂ with an oxide layer of 75% P and 25% Li", "family": "dipole layers between amorphous silica and largely crystalline hafnia", "design": {"dopant": "Li", "codopant": "P", "share": 75}, "added_cations_1e14_per_cm2": {"Li": 1.81, "P": 5.44}, "method": "Learned potentials made this structure. NEP89 quenched the two films, and PET-MAD relaxed them, and then, with every mass set to 25 u, melted the middle of the stack at 5000 K, held it at 3200 K for 4.5 ps, cooled it to 1400 K in 9 ps and then to 100 K, and relaxed it. r²SCAN at 500 eV (PAW, Γ point, dipole correction) then relaxed it for up to 12 steps, towards 0.12 eV/Å. Atoms tagged 0 stayed where the potentials put them, and those tagged 2 moved as one body. The undoped stacks' and crystalline oxides' values were calculated beforehand in the DFT code, with the same PAW files. A threshold shift is the vacuum step of a blank, which is the same stack with a layer of HfO₂, less this stack's. In trials with P alone, no chain of bonds joined the silica to the hafnia in 3 of 16 cells. The shift of such a cell is that of two separate faces with the oxide between them, and not of a bonded gate stack.", "check_against_measurements": "This method missed its check: for six elements, differences between mean shifts were 0.32 V off, where 0.25 was allowed and predicting no change gives 0.44. That supports a large change's direction, and not its size. The other quantities are unchecked. No measured shift was compared for Li. No measured shift was compared for P.", "limits": "There is no silicon channel, gate metal or fixed charge, and the layer was put at the interface by hand. The potentials have no explicit long-range electrostatics. PET-MAD's energies favour large dipoles more than r²SCAN's do, so it probably exaggerates differences between layers. The slab's free faces can set its gap. The melt's height is fixed by an assumed volume for each oxide, which the added thickness mostly repeats.", "note": "This is one small glass. Its step scatters from glass to glass by 0.6 to 1.2 V, depending on the layer, so only the mean of many is a prediction. A state's shares are as the DFT code divides it among the atoms, and another division would give other shares.", "zero_of_the_shifts": "The blank only adds HfO₂ to HfO₂, which should shift nothing, yet its vacuum step lies 0.26 ± 0.05 V from that of the stack with no layer, for an unknown cause. So the zero of these shifts is unsure by about that much, and those from the blank were mostly more negative than the measured ones.", "threshold_shift_of_all_cells_V": {"mean": -0.681, "standard_error": 0.123, "cells": 127, "mean_from_the_stack_with_no_layer": -0.417}, "r2SCAN": {"vacuum_step_hafnia_less_silica_eV": -1.636, "slab_gap_eV": 4.124, "highest_filled_state_shares": {"Si": 0.0, "O": 0.94, "Hf": 0.06, "P": 0.0, "Li": 0.0}, "lowest_empty_state_shares": {"Si": 0.0, "O": 0.38, "Hf": 0.62, "P": 0.0, "Li": 0.0}, "threshold_shift_V": -0.205, "largest_force_left_eV_per_angstrom": 0.111, "dopants": {"Li": {"effective_coordination_number": 2.95, "oxygen_bond_angstrom": 1.938, "share_of_its_oxygens_on_Si": 0.29, "share_of_its_oxygens_on_Hf": 0.29}, "P": {"effective_coordination_number": 3.85, "oxygen_bond_angstrom": 1.535, "share_of_its_oxygens_on_Si": 0.14, "share_of_its_oxygens_on_Hf": 0.57}}, "Si_O_Si_bridges": 47, "oxygens_on_one_Si": 3, "O_O_bonds": 0}, "structure_from_the_learned_potentials": {"cell_angstrom": [10.5, 10.5, 30.0], "elements": "Si O O O O Si Si O O O Si O Si O O Si Si O Si Si O O O O O O O Si O O Si O O O O O O O Si O Si Si O O Si O Si O O O O Si O O O O Si O O O Si O O Si O O Si O O Si Si Si O O O O Hf O O Hf Hf O O O O O Hf O O O O O Hf O O O Hf O O O O O O Hf O O Hf Hf Hf O O O O O Hf O O Hf Hf Hf O O Hf O O Hf O O O O Hf Hf O O Hf O Hf O Hf Hf O Hf Hf O O P O P O O O Li O O O O P O Li O P O O O P O P O", "tags": "111110100100100011010101010011010011110010011010100100100001111001011011112111211211121112121122212211112122121221111112222221212122112222122222111111111111111111111111", "positions_angstrom": [[8.224, 2.855, 12.966], [7.241, 7.622, 13.27], [2.455, 8.433, 11.562], [8.671, 9.606, 12.396], [8.76, 4.367, 13.166], [1.683, 9.349, 6.131], [9.251, 6.643, 9.862], [3.358, 4.165, 8.726], [4.925, 0.256, 5.888], [8.491, 7.688, 10.827], [9.61, 0.079, 6.315], [5.833, 0.377, 8.355], [3.655, 1.822, 11.564], [0.012, 7.313, 9.007], [5.95, 8.423, 5.559], [5.747, 9.278, 8.625], [8.214, 1.71, 10.204], [3.004, 3.197, 12.152], [7.364, 8.308, 6.403], [5.904, 0.018, 11.28], [2.105, 6.207, 7.974], [0.735, 4.566, 12.815], [8.967, 1.576, 6.137], [9.245, 1.597, 13.19], [4.511, 8.769, 7.68], [5.38, 9.301, 10.238], [7.072, 8.589, 7.986], [4.584, 9.181, 6.085], [9.634, 1.072, 10.704], [2.928, 0.476, 12.054], [1.116, 0.447, 8.436], [5.219, 1.453, 11.711], [8.209, 4.13, 6.827], [3.106, 8.949, 5.408], [9.702, 6.868, 12.953], [2.912, 5.887, 12.531], [7.235, 0.457, 10.502], [5.923, 9.818, 12.74], [8.014, 2.541, 7.059], [8.266, 6.064, 8.727], [8.607, 7.994, 12.452], [0.682, 6.831, 7.602], [0.907, 7.991, 6.524], [0.604, 10.182, 12.379], [5.833, 8.383, 13.436], [1.533, 2.036, 8.421], [9.663, 0.36, 12.204], [8.243, 2.182, 8.631], [1.723, 4.885, 10.456], [2.145, 10.183, 7.442], [6.48, 2.259, 6.651], [1.86, 9.946, 11.414], [10.131, 0.107, 7.872], [10.202, 5.732, 6.946], [7.092, 2.758, 14.163], [7.892, 6.78, 6.234], [8.597, 5.654, 7.178], [3.987, 2.076, 7.461], [8.492, 9.428, 5.995], [9.663, 5.4, 10.83], [2.117, 4.554, 12.003], [3.655, 6.552, 10.132], [7.796, 2.807, 11.368], [5.31, 1.259, 7.092], [0.48, 10.253, 5.437], [3.521, 1.864, 9.981], [3.064, 2.584, 8.659], [1.448, 10.277, 9.888], [4.705, 7.49, 12.654], [2.675, 5.5, 9.294], [3.455, 7.169, 11.641], [9.838, 5.323, 12.449], [7.567, 1.227, 16.148], [7.193, 2.675, 20.618], [2.002, 9.281, 22.779], [8.97, 7.929, 18.716], [3.585, 9.513, 19.095], [1.986, 8.067, 18.656], [9.0, 9.281, 22.777], [2.076, 6.44, 17.123], [1.973, 6.712, 20.427], [3.752, 8.955, 24.591], [1.909, 0.164, 18.965], [3.666, 2.642, 20.597], [0.245, 0.123, 20.895], [1.997, 1.308, 22.577], [9.006, 1.634, 20.379], [0.235, 5.499, 20.908], [3.754, 5.382, 20.974], [5.501, 4.029, 22.777], [5.476, 10.409, 19.01], [9.002, 4.033, 22.781], [5.54, 6.584, 20.525], [7.211, 0.113, 20.869], [3.75, 1.262, 24.532], [0.25, 6.514, 24.542], [3.752, 10.394, 23.061], [0.24, 7.957, 20.56], [7.251, 6.513, 24.537], [2.002, 4.033, 22.776], [3.964, 7.87, 20.224], [7.094, 7.913, 20.386], [3.724, 0.106, 20.886], [5.489, 1.453, 20.452], [0.253, 3.703, 24.59], [8.965, 10.5, 18.987], [5.5, 7.808, 24.167], [0.25, 10.396, 23.062], [7.178, 3.798, 18.789], [7.249, 3.703, 24.592], [0.23, 2.643, 20.558], [0.25, 8.956, 24.59], [8.998, 1.309, 22.58], [8.755, 2.657, 18.649], [3.911, 4.061, 19.166], [4.182, 4.207, 14.568], [7.116, 3.678, 16.602], [7.227, 9.432, 19.14], [9.069, 6.58, 20.553], [9.0, 7.809, 24.168], [9.002, 6.56, 22.583], [3.752, 6.513, 24.539], [5.5, 2.557, 24.167], [5.498, 1.308, 22.581], [0.25, 1.263, 24.534], [1.854, 1.613, 20.467], [7.249, 8.954, 24.592], [5.573, 5.282, 19.059], [5.498, 6.556, 22.584], [0.442, 2.256, 16.694], [9.001, 2.558, 24.166], [2.0, 7.81, 24.171], [5.474, 2.678, 18.796], [7.406, 5.404, 20.931], [0.251, 5.148, 23.068], [5.502, 9.279, 22.775], [3.752, 5.146, 23.066], [7.251, 1.262, 24.538], [0.262, 9.415, 19.155], [7.251, 5.145, 23.065], [1.999, 6.56, 22.586], [2.001, 2.558, 24.163], [7.252, 10.396, 23.064], [3.75, 3.704, 24.591], [5.394, 8.505, 15.016], [9.222, 6.715, 17.734], [9.744, 9.039, 14.633], [1.655, 3.048, 16.935], [10.477, 9.304, 17.058], [0.14, 6.274, 17.991], [4.002, 6.998, 16.402], [9.249, 1.559, 17.103], [1.034, 7.504, 15.712], [5.262, 2.245, 15.74], [4.242, 4.226, 17.063], [2.843, 2.499, 15.951], [6.868, 2.46, 15.715], [3.982, 9.388, 17.008], [4.042, 5.943, 14.17], [8.295, 5.667, 18.332], [10.29, 8.419, 15.833], [9.07, 7.259, 16.299], [2.242, 2.9, 18.381], [1.591, 4.548, 16.524], [4.905, 8.277, 16.515], [2.497, 5.555, 18.87], [4.159, 3.392, 15.806], [6.114, 8.184, 17.454]]}, "structure_after_r2SCAN": {"cell_angstrom": [10.5, 10.5, 30.0], "elements": "Si O O O O Si Si O O O Si O Si O O Si Si O Si Si O O O O O O O Si O O Si O O O O O O O Si O Si Si O O Si O Si O O O O Si O O O O Si O O O Si O O Si O O Si O O Si Si Si O O O O Hf O O Hf Hf O O O O O Hf O O O O O Hf O O O Hf O O O O O O Hf O O Hf Hf Hf O O O O O Hf O O Hf Hf Hf O O Hf O O Hf O O O O Hf Hf O O Hf O Hf O Hf Hf O Hf Hf O O P O P O O O Li O O O O P O Li O P O O O P O P O", "tags": "111110100100100011010101010011010011110010011010100100100001111001011011112111211211121112121122212211112122121221111112222221212122112222122222111111111111111111111111", "positions_angstrom": [[8.245, 2.805, 12.866], [7.384, 7.549, 13.178], [2.488, 8.393, 11.568], [8.703, 9.638, 12.25], [8.761, 4.306, 13.13], [1.683, 9.349, 6.131], [9.275, 6.609, 9.873], [3.358, 4.165, 8.726], [4.925, 0.256, 5.888], [8.665, 7.666, 10.896], [9.61, 0.079, 6.315], [5.833, 0.377, 8.355], [3.708, 1.772, 11.507], [0.012, 7.313, 9.007], [5.95, 8.423, 5.559], [5.747, 9.278, 8.625], [8.245, 1.679, 10.163], [3.014, 3.147, 12.026], [7.364, 8.308, 6.403], [5.959, -0.013, 11.251], [2.105, 6.207, 7.974], [0.746, 4.404, 12.745], [8.967, 1.576, 6.137], [9.313, 1.599, 13.113], [4.511, 8.769, 7.68], [5.39, 9.287, 10.228], [7.072, 8.589, 7.986], [4.584, 9.181, 6.085], [9.694, 1.092, 10.631], [2.997, 0.423, 12.01], [1.116, 0.447, 8.436], [5.27, 1.417, 11.687], [8.209, 4.13, 6.827], [3.106, 8.949, 5.408], [9.868, 6.716, 12.869], [2.926, 5.84, 12.504], [7.276, 0.425, 10.455], [5.982, 9.75, 12.69], [8.014, 2.541, 7.059], [8.266, 6.064, 8.727], [8.845, 8.014, 12.559], [0.682, 6.831, 7.602], [0.907, 7.991, 6.524], [0.653, 10.184, 12.359], [5.964, 8.257, 13.246], [1.533, 2.036, 8.421], [9.715, 0.363, 12.117], [8.243, 2.182, 8.631], [1.707, 4.906, 10.438], [2.145, 10.183, 7.442], [6.48, 2.259, 6.651], [1.904, 9.912, 11.39], [10.131, 0.107, 7.872], [10.202, 5.732, 6.946], [7.038, 2.598, 13.953], [7.892, 6.78, 6.234], [8.597, 5.654, 7.178], [3.987, 2.076, 7.461], [8.492, 9.428, 5.995], [9.655, 5.273, 10.747], [2.132, 4.502, 11.956], [3.679, 6.528, 10.098], [7.812, 2.788, 11.29], [5.31, 1.259, 7.092], [0.48, 10.253, 5.437], [3.578, 1.802, 9.927], [3.064, 2.584, 8.659], [1.47, 10.248, 9.873], [4.835, 7.365, 12.475], [2.675, 5.5, 9.294], [3.48, 7.119, 11.603], [9.868, 5.197, 12.358], [7.488, 0.965, 15.86], [7.138, 2.292, 20.239], [1.947, 8.896, 22.29], [8.91, 7.627, 18.223], [3.52, 9.173, 18.654], [1.917, 7.729, 18.174], [8.945, 8.896, 22.289], [2.019, 6.081, 16.651], [1.897, 6.368, 19.951], [3.697, 8.57, 24.103], [1.851, -0.182, 18.48], [3.597, 2.284, 20.153], [0.185, -0.246, 20.401], [1.943, 0.923, 22.089], [8.966, 1.279, 19.926], [0.176, 5.149, 20.42], [3.692, 5.031, 20.492], [5.446, 3.644, 22.289], [5.419, 10.082, 18.568], [8.947, 3.648, 22.292], [5.471, 6.281, 20.039], [7.169, -0.261, 20.408], [3.696, 0.877, 24.043], [0.195, 6.129, 24.054], [3.698, 10.009, 22.572], [0.167, 7.614, 20.065], [7.196, 6.128, 24.048], [1.947, 3.648, 22.288], [3.876, 7.527, 19.781], [7.076, 7.55, 19.944], [3.652, -0.249, 20.422], [5.422, 1.113, 19.991], [0.199, 3.318, 24.102], [8.904, 10.181, 18.489], [5.446, 7.424, 23.679], [0.195, 10.011, 22.574], [7.134, 3.532, 18.522], [7.195, 3.318, 24.104], [0.193, 2.282, 20.153], [0.195, 8.572, 24.102], [8.944, 0.924, 22.092], [8.727, 2.406, 18.284], [3.835, 3.73, 18.737], [4.236, 3.929, 14.194], [7.021, 3.424, 16.35], [7.171, 9.098, 18.709], [9.024, 6.238, 20.074], [8.945, 7.424, 23.68], [8.947, 6.175, 22.095], [3.698, 6.128, 24.051], [5.446, 2.172, 23.678], [5.444, 0.923, 22.093], [0.196, 0.878, 24.045], [1.804, 1.257, 19.996], [7.194, 8.569, 24.103], [5.485, 4.983, 18.595], [5.444, 6.171, 22.095], [0.396, 1.882, 16.239], [8.946, 2.173, 23.678], [1.945, 7.425, 23.683], [5.43, 2.397, 18.409], [7.365, 4.999, 20.402], [0.196, 4.763, 22.58], [5.447, 8.894, 22.287], [3.697, 4.762, 22.578], [7.197, 0.877, 24.05], [0.203, 9.083, 18.655], [7.197, 4.76, 22.577], [1.945, 6.175, 22.098], [1.946, 2.173, 23.675], [7.197, 10.011, 22.576], [3.696, 3.319, 24.103], [5.495, 8.278, 14.817], [9.16, 6.395, 17.282], [9.592, 8.671, 14.188], [1.582, 2.712, 16.48], [10.384, 8.988, 16.53], [0.079, 5.969, 17.527], [3.953, 6.687, 15.943], [9.185, 1.311, 16.733], [0.966, 7.172, 15.231], [5.198, 1.956, 15.45], [4.109, 3.96, 16.661], [2.785, 2.217, 15.491], [6.796, 2.213, 15.462], [3.9, 9.069, 16.604], [4.282, 5.728, 13.975], [8.236, 5.368, 17.888], [10.206, 8.029, 15.379], [9.003, 6.911, 15.832], [2.172, 2.565, 17.925], [1.471, 4.211, 16.077], [4.842, 7.954, 16.183], [2.41, 5.224, 18.4], [4.108, 3.106, 15.415], [5.948, 7.788, 17.239]]}, "run_times": ["melt and quench of 2 cells with the learned potential PET-MAD, 64 runs (168 atoms): 2,181 to 4,657 s each on 4 vCPUs (AMD EPYC, Intel Xeon).", "r²SCAN relaxation, 128 runs (168 atoms): 106 to 568 s each on 16 vCPUs (AMD EPYC, Intel Xeon).", "HSE06 single point, 4 runs (168 atoms): 390 to 736 s each on 16 vCPUs (AMD EPYC, Intel Xeon)."]}